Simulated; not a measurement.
{"formula": "VRe2O9", "space_group": "Cmc2_1", "property": "magnetic ordering temperature, exchange couplings and magnons", "method": {"name": "r²SCAN+U+rVV10 (U = 1 eV on V) fit to collinear orders' energies, with a classical Monte Carlo", "program": "The DFT code and UppASD 6.0.2", "known_error": "On oxides and fluorides with a U it was mostly too low, and came within a quarter of the measured ordering temperature for 7 of 9 in our first test but only 1 of 11 in a second, where it gave 0.1 to 2 times the measured one, and it was far too high for a ferromagnetic iodide."}, "notes": ["The couplings are from the energies of collinear orders, with the relaxed crystal held. 15 runs were made, in cells of up to 48 atoms. The k-meshes have 12 to 24 points.", "The Curie–Weiss temperature is much rougher than an ordering temperature, and can have the wrong sign where couplings compete.", "A coupling's neighbours are the number of such pairs that an atom of its first site has, on average.", "With the same couplings, quantum spins S would have mean-field and Curie–Weiss temperatures (S + 1)/S times as large as these classical ones.", "With a U the couplings and magnons may still be too strong. Classical spins order too low, which can hide that in the temperature.", "The values leave out spin–orbit coupling.", "The remaining notes are on the crystal's structure and ground state.", "r²SCAN+U+rVV10 can choose the wrong magnetic order, or give one to a crystal that really has none.", "A U can give moments to a compound with one d electron that really has none, as it does the metal SrVO₃, and VO₂, whose ions really pair."], "caution": "Some of these results are doubtful; see the notes after them.", "values": {"neel_temperature_K": null, "mean_field_temperature_K": 27, "curie_weiss_temperature_K": -26, "model_keeps_the_order": true, "magnon_bandwidth_meV": 14, "fastest_magnon_speed_km_per_s": 12, "mean_spins_with_what_they_induce_μB": {"V": 1.0}, "chief_couplings": [{"pair": "V–V", "distance_Å": 5.49, "neighbours": 2, "spins": "parallel", "J_meV": 0.03}, {"pair": "V–V", "distance_Å": 5.68, "neighbours": 2, "spins": "opposed", "J_meV": -3.43}, {"pair": "V–V", "distance_Å": 6.5, "neighbours": 4, "spins": "half opposed", "J_meV": 0.02}, {"pair": "V–V", "distance_Å": 7.75, "neighbours": 4, "spins": "half opposed", "J_meV": 0.0}, {"pair": "V–V", "distance_Å": 7.9, "neighbours": 4, "spins": "opposed", "J_meV": 0.0}]}, "structure": {"cell": {"a": 5.675, "b": 14.418, "c": 8.733}, "sites": [["V", "4a", 0, 0.1153, 0], ["Re", "4a", 0, 0.2265, 0.4144], ["Re", "4a", 0, 0.4728, 0.0937], ["O", "4a", 0, 0.0623, 0.8434], ["O", "4a", 0, 0.1312, 0.5286], ["O", "4a", 0, 0.1901, 0.2268], ["O", "4a", 0, 0.3939, 0.2402], ["O", "4a", 0, 0.4158, 0.9227], ["O", "8b", 0.2491, 0.4563, 0.6063], ["O", "8b", 0.2446, 0.2119, 0.9583]], "relaxed_in": "r²SCAN+U+rVV10 (U = 1 eV on V)", "starting_structure": "a measured one from the Crystallography Open Database"}, "ground_state": {"method": "r²SCAN+U+rVV10", "program": "dft", "energy_above_hull_meV_per_atom": 0, "magnetic_order": "antiferromagnetic"}, "notes_on_the_results": {"notes": ["They are fitted to E = −Σ J e·e over pairs of unit vectors, so a positive J favours parallel spins. There are 6 couplings, out to 8.7 Å, which take in those of longer bonds. Of the couplings, 1 is too small to tell from none, and taken as none. The fit misses the energies by 0.00 meV per spin, where those energies span 7.0 meV per spin.", "All of one atom's couplings add up to: V +6.92 meV. In such a sum each counts as positive where it favours this order. In the model, parallel spins lie 6.8 meV per spin above this order, with the structure held.", "In the model this order is stable against every small turn, so no spiral, canting or other order lies lower.", "In a classical Monte Carlo (UppASD) it orders at 2.7 K, against 27 K in mean field. Its couplings of over a twentieth of the strongest join the spins only into chains. The Monte Carlo's figure then rests on what little holds the order together, and on the shape of the sample that was simulated, so it isn't given as a value. Whether and where the real crystal orders would also depend on quantum fluctuations and on the anisotropy, which is left out.", "The magnons are from linear spin-wave theory without anisotropy. The long waves' speed in the slowest direction couldn't be settled."]}, "run_times": {"this_property": ["r²SCAN+U+rVV10 single point, 14 runs (spin-polarised): from 14 s (24 atoms, 24 k-points) to 48 s (48 atoms, 18 k-points) on 16 vCPUs (AMD EPYC), summing to 7.7 min.", "r²SCAN+U+rVV10 single point (24 atoms, 24 k-points, spin-polarised): 23 s on 4 vCPUs (AMD EPYC).", "UppASD, classical Heisenberg Monte Carlo temperature scan with the model's ground state and spin waves (4 spins and 32 couplings per cell, supercells of some thousands of spins): 24 s on 16 vCPUs (AMD EPYC).", "Together these used 2.2 vCPU-hours."]}}